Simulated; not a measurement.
{"material": "Rh(111) on WSi₂(110) (molybdenum disilicide structure)", "family": "metal films on ceramics with which they would react", "design": {"metal": "Rh(111)", "substrate": "WSi2(110)"}, "interface": "Rh(111) on WSi₂(110) (molybdenum disilicide structure)", "metal_structure": "fcc", "model": "A clean film on a clean face, at 0 K. It is strained to a common cell with at least six of its atoms to a layer, and never to a smaller one or a multiple of that, even where the two lattices match, so it usually meets the face at many different sites. The work of adhesion is the work to part them, or twice the metal's surface energy if that is less. The contact angle follows from it by the Young–Dupré equation.", "method": "r²SCAN+rVV10 with PAW at 450 eV, in the DFT code. The learned potential PET-MAD searched for the face's reconstruction and the film's placing, and DFT relaxed the lowest that it found, with the ceramic's lower half held and the film's outer layers rigid. There is no dipole correction. Each material's crystal and surface energy, and an insulator's band edges, were calculated once beforehand, and aren't among this design's timed runs.", "check_against_measurements": {"summary": "This method failed its check. On 45 pairs that would react, changes in the work of adhesion were 1.3 J/m² from those of liquid drops, mostly read at second hand, where 0.45 was allowed and predicting none gives 0.94. Under half of the large changes had the right sign. The drops' works were divided by 0.78, for temperature. A real drop lies on the products of its reaction, while this film lies on the unreacted crystal. The angle was not scored, and the height and any barrier are unchecked.", "properties": {}}, "work_of_adhesion_J_per_m2": 5.34, "work_to_part_J_per_m2": 5.36, "work_to_part_before_sides_relax_J_per_m2": 5.67, "work_to_part_by_PET_MAD_J_per_m2": 4.46, "given_back_as_sides_relax_J_per_m2": {"film": 0.22, "ceramic": 0.09}, "contact_angle_degrees": 0, "metal_surface_energy_J_per_m2": 2.67, "ceramic_surface_energy_mean_of_both_faces_J_per_m2": 2.69, "first_layer_above_highest_ceramic_atom_angstrom": 1.98, "first_layer_to_nearest_ceramic_atom": {"Rh–W": {"least_angstrom": 2.6, "mean_angstrom": 2.71, "film_atoms": 17, "film_atoms_near_the_least": 17, "near_means_within_angstrom": 0.35}, "Rh–Si": {"least_angstrom": 2.34, "mean_angstrom": 2.47, "film_atoms": 17, "film_atoms_near_the_least": 17, "near_means_within_angstrom": 0.35}}, "in_the_top_angstrom_of_a_cell_of_the_bare_face": "2 Si and 1 W", "area_angstrom2": 106.0, "film_principal_strains": [0.0587, -0.0521], "angle_as_laid_between_film_shortest_in_plane_bond_and_face_shortest_repeat_degrees": 24.5, "k_mesh": [6, 1, 1], "crystals": ["WSi₂ is indexed in I4/mmm, with a = 3.205 Å, c = 7.796 Å, as DFT relaxed it. It started from the Crystallography Open Database's entry 1532195, which PET-MAD relaxed first."], "structure_relaxed_by_PET_MAD": {"cell_angstrom": [[4.509, 0.0, 0.0], [-0.146, 23.512, 0.0], [0.0, 0.0, 26.569]], "elements": ["W", "W", "W", "W", "W", "W", "Si", "Si", "Si", "Si", "Si", "Si", "Si", "Si", "Si", "Si", "Si", "Si", "W", "W", "W", "W", "W", "W", "Si", "Si", "Si", "Si", "Si", "Si", "Si", "Si", "Si", "Si", "Si", "Si", "W", "W", "W", "W", "W", "W", "Si", "Si", "Si", "Si", "Si", "Si", "Si", "Si", "Si", "Si", "Si", "Si", "W", "W", "W", "W", "W", "W", "Si", "Si", "Si", "Si", "Si", "Si", "Si", "Si", "Si", "Si", "Si", "Si", "Rh", "Rh", "Rh", "Rh", "Rh", "Rh", "Rh", "Rh", "Rh", "Rh", "Rh", "Rh", "Rh", "Rh", "Rh", "Rh", "Rh", "Rh", "Rh", "Rh", "Rh", "Rh", "Rh", "Rh", "Rh", "Rh", "Rh", "Rh", "Rh", "Rh", "Rh", "Rh", "Rh", "Rh", "Rh", "Rh", "Rh", "Rh", "Rh", "Rh", "Rh", "Rh", "Rh", "Rh", "Rh", "Rh", "Rh", "Rh", "Rh", "Rh", "Rh", "Rh", "Rh", "Rh", "Rh", "Rh", "Rh", "Rh", "Rh", "Rh", "Rh", "Rh", "Rh", "Rh", "Rh", "Rh", "Rh", "Rh"], "positions_angstrom": [[3.272, 17.633, 5.678], [0.994, 21.552, 5.678], [3.321, 9.796, 5.678], [1.042, 13.714, 5.678], [3.37, 1.958, 5.678], [1.091, 5.877, 5.678], [1.045, 18.96, 5.501], [3.275, 22.879, 5.501], [1.094, 11.122, 5.501], [3.324, 15.041, 5.501], [1.142, 3.285, 5.501], [3.372, 7.204, 5.501], [0.99, 16.307, 5.5], [3.22, 20.225, 5.5], [1.039, 8.469, 5.5], [3.269, 12.388, 5.5], [1.088, 0.632, 5.5], [3.318, 4.55, 5.5], [-0.097, 15.675, 7.82], [2.133, 19.594, 7.82], [-0.049, 7.838, 7.82], [2.181, 11.756, 7.82], [0.0, 0.0, 7.82], [2.23, 3.919, 7.82], [2.159, 16.987, 7.82], [-0.12, 20.906, 7.82], [2.208, 9.15, 7.82], [-0.071, 13.068, 7.82], [2.256, 1.312, 7.82], [-0.023, 5.231, 7.82], [4.386, 18.282, 7.82], [2.107, 22.201, 7.82], [4.434, 10.444, 7.82], [2.155, 14.363, 7.82], [4.483, 2.607, 7.82], [2.204, 6.526, 7.82], [3.262, 17.651, 10.08], [0.991, 21.556, 10.06], [3.319, 9.795, 10.098], [1.033, 13.73, 10.095], [3.377, 1.946, 10.07], [1.097, 5.863, 10.085], [1.004, 18.944, 10.062], [3.241, 22.855, 10.053], [1.06, 11.111, 10.088], [3.274, 15.035, 10.077], [1.111, 3.251, 10.056], [3.344, 7.172, 10.071], [1.022, 16.341, 10.069], [3.255, 20.251, 10.051], [1.073, 8.479, 10.089], [3.297, 12.418, 10.079], [1.125, 0.647, 10.061], [3.368, 4.559, 10.064], [-0.114, 15.723, 12.256], [2.144, 19.624, 12.248], [-0.066, 7.8, 12.293], [2.195, 11.769, 12.298], [-0.159, 23.493, 12.262], [2.245, 3.869, 12.236], [2.109, 17.051, 12.396], [-0.096, 20.851, 12.314], [2.169, 9.176, 12.374], [-0.144, 13.172, 12.338], [2.274, 1.229, 12.349], [-0.006, 5.138, 12.455], [4.379, 18.364, 12.394], [2.072, 22.266, 12.317], [4.474, 10.386, 12.371], [2.136, 14.435, 12.477], [4.522, 2.572, 12.366], [2.277, 6.399, 12.321], [7.276, 15.957, 14.439], [4.888, 14.521, 14.499], [7.489, 18.682, 14.518], [5.116, 17.319, 14.414], [7.717, 21.518, 14.214], [5.334, 20.11, 14.525], [3.409, 24.303, 14.561], [5.567, 22.886, 14.549], [3.652, 27.051, 14.469], [5.816, 25.706, 14.339], [3.985, 29.842, 14.545], [6.085, 28.508, 14.499], [4.256, 32.637, 14.563], [6.375, 31.229, 14.226], [4.484, 35.33, 14.234], [6.613, 33.929, 14.564], [6.871, 36.72, 14.551], [4.257, 16.049, 16.729], [6.389, 14.683, 16.733], [4.512, 18.822, 16.73], [6.623, 17.416, 16.715], [4.746, 21.582, 16.714], [6.904, 20.225, 16.698], [5.003, 24.378, 16.712], [7.136, 22.972, 16.724], [5.234, 27.133, 16.706], [7.368, 25.764, 16.737], [5.488, 29.927, 16.732], [7.595, 28.502, 16.737], [5.714, 32.635, 16.75], [3.332, 31.269, 16.727], [5.964, 35.405, 16.732], [3.614, 34.073, 16.733], [3.849, 36.787, 16.736], [5.788, 16.1, 18.882], [3.409, 14.717, 18.882], [6.036, 18.866, 18.882], [3.657, 17.483, 18.882], [6.284, 21.632, 18.882], [3.905, 20.249, 18.882], [6.532, 24.399, 18.882], [4.153, 23.016, 18.882], [6.78, 27.165, 18.882], [4.401, 25.782, 18.882], [7.028, 29.931, 18.882], [4.649, 28.548, 18.882], [7.276, 32.697, 18.882], [4.897, 31.314, 18.882], [7.524, 35.463, 18.882], [5.145, 34.08, 18.882], [5.393, 36.846, 18.882], [7.29, 16.1, 21.069], [4.912, 14.717, 21.069], [7.538, 18.866, 21.069], [5.16, 17.483, 21.069], [7.786, 21.632, 21.069], [5.408, 20.249, 21.069], [3.526, 24.399, 21.069], [5.656, 23.016, 21.069], [3.774, 27.165, 21.069], [5.904, 25.782, 21.069], [4.022, 29.931, 21.069], [6.152, 28.548, 21.069], [4.27, 32.697, 21.069], [6.4, 31.314, 21.069], [4.518, 35.463, 21.069], [6.648, 34.08, 21.069], [6.896, 36.846, 21.069]]}, "structure_relaxed_by_DFT": {"cell_angstrom": [[4.509, 0.0, 0.0], [-0.146, 23.512, 0.0], [0.0, 0.0, 26.569]], "elements": ["W", "W", "W", "W", "W", "W", "Si", "Si", "Si", "Si", "Si", "Si", "Si", "Si", "Si", "Si", "Si", "Si", "W", "W", "W", "W", "W", "W", "Si", "Si", "Si", "Si", "Si", "Si", "Si", "Si", "Si", "Si", "Si", "Si", "W", "W", "W", "W", "W", "W", "Si", "Si", "Si", "Si", "Si", "Si", "Si", "Si", "Si", "Si", "Si", "Si", "W", "W", "W", "W", "W", "W", "Si", "Si", "Si", "Si", "Si", "Si", "Si", "Si", "Si", "Si", "Si", "Si", "Rh", "Rh", "Rh", "Rh", "Rh", "Rh", "Rh", "Rh", "Rh", "Rh", "Rh", "Rh", "Rh", "Rh", "Rh", "Rh", "Rh", "Rh", "Rh", "Rh", "Rh", "Rh", "Rh", "Rh", "Rh", "Rh", "Rh", "Rh", "Rh", "Rh", "Rh", "Rh", "Rh", "Rh", "Rh", "Rh", "Rh", "Rh", "Rh", "Rh", "Rh", "Rh", "Rh", "Rh", "Rh", "Rh", "Rh", "Rh", "Rh", "Rh", "Rh", "Rh", "Rh", "Rh", "Rh", "Rh", "Rh", "Rh", "Rh", "Rh", "Rh", "Rh", "Rh", "Rh", "Rh", "Rh", "Rh", "Rh"], "positions_angstrom": [[3.272, 17.633, 5.678], [0.994, 21.552, 5.678], [3.321, 9.796, 5.678], [1.042, 13.714, 5.678], [3.37, 1.958, 5.678], [1.091, 5.877, 5.678], [1.045, 18.96, 5.501], [3.275, 22.879, 5.501], [1.094, 11.122, 5.501], [3.324, 15.041, 5.501], [1.142, 3.285, 5.501], [3.372, 7.204, 5.501], [0.99, 16.307, 5.5], [3.22, 20.225, 5.5], [1.039, 8.469, 5.5], [3.269, 12.388, 5.5], [1.088, 0.632, 5.5], [3.318, 4.55, 5.5], [-0.097, 15.675, 7.82], [2.133, 19.594, 7.82], [-0.049, 7.838, 7.82], [2.181, 11.756, 7.82], [0.0, 0.0, 7.82], [2.23, 3.919, 7.82], [2.159, 16.987, 7.82], [-0.12, 20.906, 7.82], [2.208, 9.15, 7.82], [-0.071, 13.068, 7.82], [2.256, 1.312, 7.82], [-0.023, 5.231, 7.82], [4.386, 18.282, 7.82], [2.107, 22.201, 7.82], [4.434, 10.444, 7.82], [2.155, 14.363, 7.82], [4.483, 2.607, 7.82], [2.204, 6.526, 7.82], [3.264, 17.655, 10.08], [0.99, 21.554, 10.068], [3.324, 9.793, 10.11], [1.034, 13.728, 10.092], [3.377, 1.936, 10.082], [1.102, 5.859, 10.093], [1.007, 18.943, 10.073], [3.238, 22.849, 10.065], [1.062, 11.117, 10.104], [3.276, 15.041, 10.087], [1.108, 3.248, 10.079], [3.346, 7.17, 10.096], [1.025, 16.344, 10.085], [3.255, 20.254, 10.064], [1.076, 8.472, 10.103], [3.299, 12.419, 10.099], [1.122, 0.645, 10.071], [3.367, 4.55, 10.08], [-0.1, 15.711, 12.263], [2.15, 19.615, 12.264], [-0.067, 7.812, 12.311], [2.204, 11.771, 12.315], [-0.169, 23.489, 12.277], [2.233, 3.877, 12.259], [2.12, 17.054, 12.423], [-0.088, 20.856, 12.338], [2.18, 9.177, 12.4], [-0.134, 13.189, 12.364], [2.267, 1.239, 12.384], [-0.004, 5.141, 12.488], [4.371, 18.354, 12.409], [2.06, 22.252, 12.332], [4.476, 10.396, 12.388], [2.137, 14.448, 12.493], [4.504, 2.562, 12.407], [2.269, 6.403, 12.364], [7.283, 15.97, 14.46], [4.877, 14.557, 14.554], [7.487, 18.718, 14.56], [5.094, 17.317, 14.413], [7.712, 21.526, 14.238], [5.351, 20.132, 14.537], [3.424, 24.326, 14.558], [5.568, 22.931, 14.554], [3.646, 27.09, 14.49], [5.834, 25.757, 14.373], [3.98, 29.872, 14.563], [6.082, 28.517, 14.54], [4.236, 32.643, 14.576], [6.355, 31.239, 14.268], [4.472, 35.346, 14.25], [6.597, 33.956, 14.583], [6.842, 36.726, 14.563], [4.259, 16.046, 16.738], [6.394, 14.687, 16.745], [4.522, 18.829, 16.742], [6.619, 17.414, 16.729], [4.746, 21.59, 16.722], [6.894, 20.209, 16.711], [4.989, 24.36, 16.722], [7.139, 22.977, 16.732], [5.243, 27.142, 16.721], [7.367, 25.769, 16.746], [5.487, 29.936, 16.742], [7.589, 28.495, 16.748], [5.704, 32.629, 16.759], [3.342, 31.28, 16.739], [5.966, 35.406, 16.742], [3.61, 34.072, 16.739], [3.833, 36.772, 16.746], [5.791, 16.118, 18.885], [3.412, 14.735, 18.885], [6.039, 18.884, 18.885], [3.66, 17.501, 18.885], [6.287, 21.65, 18.885], [3.908, 20.267, 18.885], [6.535, 24.416, 18.885], [4.156, 23.033, 18.885], [6.783, 27.183, 18.885], [4.405, 25.8, 18.885], [7.031, 29.949, 18.885], [4.653, 28.566, 18.885], [7.279, 32.715, 18.885], [4.901, 31.332, 18.885], [7.527, 35.481, 18.885], [5.149, 34.098, 18.885], [5.397, 36.864, 18.885], [7.294, 16.118, 21.072], [4.915, 14.735, 21.072], [7.542, 18.884, 21.072], [5.163, 17.501, 21.072], [7.79, 21.65, 21.072], [5.411, 20.267, 21.072], [3.529, 24.416, 21.072], [5.66, 23.033, 21.072], [3.777, 27.183, 21.072], [5.908, 25.8, 21.072], [4.025, 29.949, 21.072], [6.156, 28.566, 21.072], [4.273, 32.715, 21.072], [6.404, 31.332, 21.072], [4.521, 35.481, 21.072], [6.652, 34.098, 21.072], [6.9, 36.864, 21.072]]}, "work_of_adhesion_is_capped": "The calculated work to part is larger than the metal's own work of cohesion, so the work of adhesion is the latter. The work to part is the interface's, and a margin of under about 0.1 J/m² doesn't settle which would break first.", "notes_on_the_results": {"warnings": ["By PET-MAD's energies of known phases, these two would react, by 0.51 eV an atom. This is their contact before any new phase has grown."]}, "run_times": ["search of a film's placings with PET-MAD (140 atoms): 69 s on 16 vCPUs (AMD EPYC).", "r²SCAN+rVV10 relaxation of a slab, 5 runs (68 to 140 atoms): 85 to 480 s each on 16 vCPUs (AMD EPYC, Intel Xeon)."]}